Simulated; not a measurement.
{"formula": "Rh2SiSb", "space_group": "Pmc2_1", "property": "Bader charges", "method": {"name": "r²SCAN, with Bader's analysis of the density", "program": "our DFT code", "known_error": "In our tests on over 100 crystals, our DFT code's and VASP's mean charges of an element differed by 0.01 e in the median, and by about 0.3 e at most, in perchlorates, where our DFT code's match a calculation with all the electrons."}, "notes": ["A Bader charge is not an oxidation state: in a salt it's usually smaller, and in an alloy it also counts how the atoms share the space.", "Our own script averages the atoms' charges, and gives any maximum of the density on a bond between two like atoms of a non-metal or metalloid to those atoms.", "Electrons between the atoms, as in an electride, count as an atom's unless the density has a maximum there.", "The values leave out spin–orbit coupling."], "values": {"mean_charges_e": {"Rh": -0.68, "Si": 0.8, "Sb": 0.55}, "mean_basin_volumes_Å3": {"Rh": 17.6, "Si": 12.6, "Sb": 18.3}}, "structure": {"cell": {"a": 3.632, "b": 6.45, "c": 5.641}, "sites": [["Rh", "2a", 0, 0.0859, 0], ["Rh", "2b", 0.5, 0.4691, 0.0283], ["Si", "2a", 0, 0.3574, 0.7327], ["Sb", "2b", 0.5, 0.1627, 0.3362]], "relaxed_in": "r²SCAN", "starting_structure": "a calculated one from the Open Quantum Materials Database"}, "ground_state": {"method": "r²SCAN", "program": "our DFT code", "energy_above_hull_meV_per_atom": 96, "magnetic_order": "none"}, "run_times": {"this_property": ["Our DFT code, r²SCAN single point with Bader charges (8 atoms, 672 k-points): 31 s on 4 vCPUs (AMD EPYC)."]}}